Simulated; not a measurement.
{"formula": "Na3Pm2BiSe6", "space_group": "C2/m", "property": "effective masses", "method": {"name": "r²SCAN+rVV10 without spin–orbit coupling or phonons, as the bare bands' conductivity masses, averaged over each edge's carriers at 300 K", "program": "Our DFT code and BoltzTraP2 26.3.1", "known_error": "Without spin–orbit coupling, masses in compounds of Tl, Pb, Bi, Po or At can be far off, and in our tests on two lead chalcogenides were about four times the measured ones or more."}, "notes": ["A carrier's mass is the harmonic mean over directions.", "The distance to the next band is the least at one k-point, among the states within 0.1 eV of the edge.", "Spin–orbit coupling on its heavy atoms can change the masses markedly.", "Real 4f levels, which are left out, can lie within the gap, and then take the place of a band edge.", "Coordinates of k are in the reciprocal axes of the conventional cell.", "The remaining notes are on the crystal's structure and ground state.", "Pm is calculated as trivalent, with its 4f electrons held in the core, so their moment and levels are left out. Its PAW file is pslibrary's, regenerated with an added f projector that was set by agreement with VASP.", "Without spin–orbit coupling, the gap in r²SCAN+rVV10 of a compound of Pb, Bi or Po can be far wider than the real one, as it is in PbTe and Bi₂Te₃.", "With spin–orbit coupling a gap in r²SCAN+rVV10 is usually too narrow, so it needn't be nearer the real one than the gap without.", "The ground state's values with spin–orbit coupling are our DFT code's without it, plus the changes that VASP finds in r²SCAN, since our DFT code can't add it with our PAW files that hold 4f electrons in the core."], "caution": "The crystal's structure or ground state is in some doubt; see the notes after the results.", "structure": {"cell": {"a": 7.292, "b": 12.629, "c": 7.31, "beta": 109.39}, "sites": [["Na", "2a", 0, 0, 0], ["Na", "4g", 0, 0.3365, 0], ["Pm", "4h", 0, 0.167, 0.5], ["Bi", "2d", 0, 0.5, 0.5], ["Se", "4i", 0.2459, 0, 0.739], ["Se", "8j", 0.2468, 0.3333, 0.7403]], "relaxed_in": "r²SCAN+rVV10", "starting_structure": "a calculated one from the Alexandria database"}, "values": {"electron_mass_mₑ": 0.74, "electron_masses_by_direction_mₑ": {"at 14° from the normal to the ab plane": 0.65, "along b": 0.79, "at 14° from a": 0.8}, "electron_density_of_states_mass_mₑ": 1.4, "effective_density_of_conduction_states_at_300_K_per_cm3": 4.2e+19, "conduction_bottom_at": "zone-boundary point k = (0, 1, 0)", "distance_to_the_next_conduction_band_eV": 0.17, "hole_mass_mₑ": 1.5, "hole_masses_by_direction_mₑ": {"at 12° from a": 1.0, "along b": 1.4, "at 12° from the normal to the ab plane": 4.3}, "hole_density_of_states_mass_mₑ": 5.8, "effective_density_of_valence_states_at_300_K_per_cm3": 3.5e+20, "valence_top_at": "near k = (0.19, 0.28, 0.1)", "distance_to_the_next_valence_band_eV": 0.01}, "ground_state": {"method": "r²SCAN+rVV10", "program": "our DFT code", "energy_above_hull_meV_per_atom": 1, "magnetic_order_without_4f_moments": "none"}, "notes_on_the_results": {"notes": ["The remaining notes are on the crystal's structure and ground state.", "The ground state's band edges weren't searched for again with spin–orbit coupling, so its gap with that may be too wide."]}, "run_times": {"this_property": ["Our DFT code, r²SCAN+rVV10 single point with band energies, 6 runs (12 atoms, 32 k-points): from 8 s (bands at 33 k-points) to 30 s (bands at 320 k-points) on 16 vCPUs (Intel Xeon), summing to 2.1 min.", "Our DFT code, r²SCAN+rVV10 single point with band energies (12 atoms, 32 k-points, bands at 1 k-point): 15 s on 4 vCPUs (Intel Xeon).", "BoltzTraP2, band interpolation and Boltzmann transport (12 atoms, 7 bands, 625 irreducible k-points): 39 s on 4 vCPUs (AMD EPYC).", "Together these used 37 vCPU-minutes."]}}